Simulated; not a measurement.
{"formula": "Ni5Pd4Pt", "space_group": "P4/mmm", "property": "magnetic ground state among collinear orders", "method": {"name": "r²SCAN", "program": "dft", "known_error": "On metals of V to Ni other than oxides and halides in our tests, it told rightly whether a magnet has a net moment or is an antiferromagnet in 82 of 96, made strong magnets' net moments 14% too large on average, and gave moments to 13 of 22 that have no magnetic order. Its competing phases and elements may have used any of our builds. Put on one zero, their energies agreed within 0.13 meV per atom in nine of ten, but about one magnetic run in fifty ended in another state."}, "notes": ["The moments are spins alone, and a site's is that within a sphere whose radius is about 0.4 of its atom's shortest bond.", "A label such as Ni1 counts that element's sites, in the structure's order.", "The values with spin–orbit coupling rest on a further run, with no atom moved and the spins started along c. All the others leave it out.", "Moments that are too large can reverse the polarisation's sign, as they do in iron.", "In our tests r²SCAN made most magnetic metals' net moments too large, a few by over half. A weak moment can be several times too large, and even a large one may not be real."], "caution": "Some of these results are doubtful; see the notes after them.", "values": {"magnetic_order": "ferromagnetic", "kind_of_order_is_decided_in_this_method": true, "net_moment_μB_per_formula_unit": 6.14, "magnetisation_T": 0.55, "site_moments_μB": {"Ni1": 0.97, "Ni2": 0.97, "Ni3": 0.95, "Pd1": 0.34, "Pd2": 0.35, "Pt": 0.39}, "spin_polarisation_at_fermi_level_percent": -77, "with_spin_orbit": {"sizes_of_spin_moments_μB": {"Ni": 0.95, "Pd": 0.34, "Pt": 0.37}, "net_spin_moment_μB_per_formula_unit": 6.01}, "without_it_on_the_same_k_points": {"sizes_of_spin_moments_μB": {"Ni": 0.96, "Pd": 0.34, "Pt": 0.38}, "net_spin_moment_μB_per_formula_unit": 6.09}, "list_of_orders": [{"order": "parallel spins", "energy_meV_per_magnetic_atom": 0}, {"order": "spins opposed in none of the Ni1–Ni1 pairs at 2.69 Å, none of the Ni1–Ni2 pairs at 3.56 Å and all of the Ni2–Ni3 pairs at 3.58 Å (0.4 μB on only half of the Pd)", "energy_meV_per_magnetic_atom": 23}, {"order": "spins opposed in none of the Ni1–Ni1 pairs at 2.69 Å, all of the Ni1–Ni2 pairs at 3.56 Å and none of the Ni2–Ni3 pairs at 3.58 Å (0.4 μB on only half of the Pd)", "energy_meV_per_magnetic_atom": 23}]}, "structure": {"cell": {"a": 2.695, "c": 17.838}, "sites": [["Ni", "1a", 0, 0, 0], ["Ni", "2g", 0, 0, 0.1995], ["Ni", "2g", 0, 0, 0.3999], ["Pd", "2h", 0.5, 0.5, 0.0998], ["Pd", "2h", 0.5, 0.5, 0.2993], ["Pt", "1d", 0.5, 0.5, 0.5]], "relaxed_in": "r²SCAN", "starting_structure": "a calculated one from the Alexandria database"}, "ground_state": {"method": "r²SCAN", "program": "dft", "energy_above_hull_meV_per_atom": 49}, "notes_on_the_results": {"notes": ["By their coarse meshes of k-points, the list's energies can be several meV off.", "The polarisation is averaged over about 0.1 eV, and is negative since it favours the minority spin.", "The crystal's relaxation moved far from the starting structure.", "This is the lowest state found from 49 collinear starts. The list's distances and energies, per Ni, are from rougher runs with fewer k-points, on the structure relaxed from parallel spins. With the two compared states relaxed and with the full k-points, the best other state lies 25 meV per Ni higher. The list leaves out further states, from +43 up."]}}